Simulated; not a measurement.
{"formula": "SrYSi4N7", "space_group": "P6_3mc", "property": "a calculation that gave no result", "of": {"calculation": "a switching path"}, "method": {"name": "a switching path, for the crystal as relaxed in r²SCAN", "program": "The DFT code for the ground state"}, "notes": ["The remaining notes are on the crystal's structure and ground state.", "The gap in r²SCAN is typically 20 to 30% too narrow, by our tests."], "structure": {"cell": {"a": 6.017, "c": 9.812}, "sites": [["Sr", "2b", "1/3", "2/3", 0], ["Y", "2b", "1/3", "2/3", 0.3696], ["Si", "2a", 0, 0, 0.4463], ["Si", "6c", 0.1738, 0.8262, 0.6791], ["N", "2a", 0, 0, 0.2556], ["N", "6c", 0.1527, 0.8473, 0.5065], ["N", "6c", 0.4882, 0.5118, 0.7309]], "relaxed_in": "r²SCAN", "starting_structure": "a calculated one from the Materials Project"}, "ground_state": {"method": "r²SCAN", "program": "dft", "energy_above_hull_meV_per_atom": 0, "magnetic_order": "none"}, "notes_on_the_results": {"notes": ["The polarisation would be the change from a reference, a non-polar structure halfway to the reversed crystal, and each one that DFT was given couldn't be relaxed, or changed too far as it relaxed. The search found only far references, which take a large shear, or a shift of over 1.2 Å for some atom or 0.56 Å as a root mean square. A real crystal may well not switch by so long a route. Of three far references that were found, DFT was given only the two that a learned potential, PET-OMat, chose after relaxing each itself. No value here is the potential's."]}, "run_times": {"this_calculation": ["The learned potential PET-OMat, screening of polarisation-switching paths (26 atoms, 3 paths): 21 s on 4 vCPUs (Intel Xeon).", "r²SCAN relaxation, 4 runs (26 atoms): from 15 s (120 k-points, 4 steps) to 40 s (32 k-points, 27 steps) on 16 vCPUs (AMD EPYC), summing to 91 s.", "r²SCAN single point, 2 runs (26 atoms): 15 s (7×7×7 k-mesh) and 19 s (288 k-points) on 16 vCPUs (AMD EPYC).", "Together these used 35 vCPU-minutes."]}}